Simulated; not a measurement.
{"formula": "CoNi4Zn3", "space_group": "P4/mmm", "property": "Bader charges", "method": {"name": "r²SCAN, with Bader's analysis of the density", "program": "our DFT code", "known_error": "In our tests on over 100 crystals, our DFT code's and VASP's mean charges of an element differed by 0.01 e in the median, and by about 0.3 e at most, in perchlorates, where our DFT code's match a calculation with all the electrons."}, "notes": ["A Bader charge is not an oxidation state: in a salt it's usually smaller, and in an alloy it also counts how the atoms share the space.", "Our own script averages the atoms' charges, and gives any maximum of the density on a bond between two like atoms of a non-metal or metalloid to those atoms.", "Electrons between the atoms, as in an electride, count as an atom's unless the density has a maximum there.", "The remaining notes are on the crystal's structure and ground state.", "r²SCAN puts the magnetic metals Cr, Fe and Co too low in energy beside many of their compounds, so one that has been made can seem unstable, most of all where that element is among its competing phases.", "r²SCAN can give a metal moments that are too large, or that the real one lacks, and can choose the wrong order."], "caution": "The crystal's structure or ground state is in some doubt; see the notes after the results.", "values": {"mean_charges_e": {"Co": 0.18, "Ni": -0.21, "Zn": 0.22}, "mean_basin_volumes_Å3": {"Co": 10.7, "Ni": 11.7, "Zn": 11.1}}, "structure": {"cell": {"a": 2.603, "c": 13.41}, "sites": [["Co", "1a", 0, 0, 0], ["Ni", "2h", 0.5, 0.5, 0.1196], ["Ni", "2h", 0.5, 0.5, 0.3746], ["Zn", "1b", 0, 0, 0.5], ["Zn", "2g", 0, 0, 0.2488]], "relaxed_in": "r²SCAN", "starting_structure": "a calculated one from the Alexandria database"}, "ground_state": {"method": "r²SCAN", "program": "our DFT code", "energy_above_hull_meV_per_atom": 33, "magnetic_order": "antiferromagnetic", "kind_of_order_is_decided_in_this_method": false}, "notes_on_the_results": {"notes": ["The remaining notes are on the crystal's structure and ground state.", "The magnetic order is undecided, since the lowest states are too close to rank with confidence."]}, "run_times": {"this_property": ["Our DFT code, r²SCAN single point with Bader charges (16 atoms, 484 k-points, spin-polarised): 60 s on 16 vCPUs (AMD EPYC)."]}}